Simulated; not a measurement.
{"formula": "CuI", "space_group": "F-43m", "property": "the band gap in the modified Becke–Johnson potential, a semilocal stand-in for a hybrid", "method": {"name": "the mBJ potential, starting from the crystal as relaxed in r²SCAN+rVV10", "program": "VASP 6.6.1", "run_in": "mBJ", "in_general": "Tran and Blaha's potential (2009) is made for gaps. It is self-consistent on the ground state's structure and magnetic order, without spin–orbit coupling. In our tests against measured gaps, it erred by 0.2 eV without bias for 29 common s–p semiconductors, where r²SCAN was 0.55 too low. mBJ averaged 0.7 too low for wide-gap insulators, 0.4 for empty d shells and 1.3 for copper(I). Open d shells can be far off. VASP gives the potential and its levels, and our own scripts find the band edges.", "caveats": ["The authors of mBJ fitted its two parameters to the measured band gaps of 23 solids, and this crystal may have been among them."]}, "structure": {"cell": {"a": 5.981}, "sites": [["Cu", "4a", 0, 0, 0], ["I", "4c", 0.25, 0.25, 0.25]], "relaxed_in": "r²SCAN+rVV10", "starting_structure": "a measured one from the Crystallography Open Database"}, "values": {"band_gap_in_mBJ_in_eV": 2.31, "excess_of_the_least_direct_gap_over_the_band_gap_in_mBJ_in_eV": 0}, "notes_on_the_results": {"notes": ["Band gap in mBJ, by VASP, on the structure that r²SCAN+rVV10 gave: 2.31 eV, direct, at Γ.", "The potential's strength c, which follows from the cell's mean of |∇ρ|/ρ, is 1.27. Becke and Johnson's own potential has c = 1.", "Band gap in r²SCAN+rVV10 itself, by our DFT code in the ground state: 1.67 eV, direct, at Γ."]}, "run_times": {"this_calculation": ["VASP, mBJ ground state and band-edge search (2 atoms, 6×6×6 k-mesh): 40 s on 16 vCPUs (AMD EPYC)."]}}